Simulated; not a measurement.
{"formula": "Sc5Pd4Ag", "space_group": "P4/mmm", "property": "plasma frequency and Fermi velocity", "method": {"name": "r²SCAN", "program": "The DFT code and BoltzTraP2 26.3.1", "known_error": "In our tests on 28 metals, its plasma frequencies missed the measured ones by 13% in the median and were mostly too high, most of all in the magnets Fe and FeSn, at 1.7 and 2.6 times the measured."}, "notes": ["BoltzTraP2 interpolated the bands from 1890 irreducible k-points. The sums over the Fermi surface are at 300 K, without spin–orbit coupling. The plasma frequency is Drude's, unscreened. All electrons are taken to have one mean free path λ, which isn't calculated. Correlations that make electrons heavier are left out."], "values": {"plasma_frequency_eV": 5.74, "rms_fermi_velocity_1e5_m_per_s": 5.91, "resistivity_times_mean_free_path_1e-16_ohm_m2": 9.15, "lowest_plasma_frequency_eV": 5.06, "highest_plasma_frequency_eV": 6.05, "resistivity_times_mean_free_path_along_best_axis_1e-16_ohm_m2": 8.54, "resistivity_times_mean_free_path_along_worst_axis_1e-16_ohm_m2": 10.7}, "structure": {"cell": {"a": 3.32, "c": 16.569}, "sites": [["Sc", "1a", 0, 0, 0], ["Sc", "2g", 0, 0, 0.1962], ["Sc", "2g", 0, 0, 0.392], ["Pd", "2h", 0.5, 0.5, 0.0979], ["Pd", "2h", 0.5, 0.5, 0.2949], ["Ag", "1d", 0.5, 0.5, 0.5]], "relaxed_in": "r²SCAN", "starting_structure": "a calculated one from the Alexandria database"}, "ground_state": {"method": "r²SCAN", "program": "dft", "energy_above_hull_meV_per_atom": 1, "magnetic_order": "none"}, "notes_on_the_results": {"notes": ["The plasma frequency is 6.05 eV in the ab plane and 5.06 along c, with a root mean square of 5.74. On their own k-mesh, these sums have 0.66 states per eV and atom at the Fermi level.", "The resistivity times λ is 8.54 × 10⁻¹⁶ Ω m² in the ab plane and 10.7 along c, with a harmonic mean of 9.15."]}, "run_times": {"this_property": ["r²SCAN single point with band energies (10 atoms, 288 k-points, bands at 56 k-points): 25 s on 4 vCPUs (AMD EPYC).", "r²SCAN single point with band energies, 9 runs (10 atoms, 288 k-points): from 11 s (bands at 128 k-points) to 28 s (bands at 945 k-points) on 16 vCPUs (AMD EPYC), summing to 3.0 min.", "BoltzTraP2, band interpolation and Boltzmann transport, 5 runs (10 atoms, 10 bands): from 6 s (56 irreducible k-points) to 37 s (1,890 irreducible k-points) on 4 vCPUs (AMD EPYC), summing to 75 s.", "Together these used 54 vCPU-minutes."]}}